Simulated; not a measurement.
{"material": "amorphous Si₄₆Sr₃₈Al₁₆ oxide", "family": "silicate glasses and oxynitrides", "design": {"base": "Si", "second": "Al", "second_percent": 16, "third": "Sr", "third_percent": 38, "fourth": null, "fourth_percent": 0, "nitrogen": 0}, "nominal_atomic_percent": {"Al": 6.3, "O": 60.63, "Si": 18.11, "Sr": 14.96}, "method": "One cell of this glass, which learned potentials quenched from the melt and DFT then relaxed. One cell's values scatter about the glass's. Springs kept the hot anions from pairing. So fast a quench leaves more disorder than a real glass has, and the composition may really crystallise or unmix. VASP then calculated the cells in r²SCAN+rVV10 at one k-point, without spin. A cell counts as relaxed if no force is over 0.15 eV/Å. A learned potential proposes how the ions follow a strain or a field, and directions in which it slides are pinned. That can leave one cell's modulus a fifth too high. The moduli are Voigt's averages, an upper bound. Neighbours are counted within 1.32 times the cation's usual distance to its three nearest anions, and their means are over the cations. The mean bond length averages each kind of bond's median. The formation energy is from the elements' crystals and molecules, whose runs had their own cutoff and k-meshes, with no correction. The electrons' responses are plain r²SCAN's. The spectrum is of independent electrons on a finer mesh, with the empty bands raised by HSE06's shift. Tauc's line is fitted where α is 30,000 to 200,000 per cm, and no gap is given where it ends well below the cells' lowest transitions. The index is at 633 nm, from ε∞ in a finite field, with that spectrum's dispersion.", "check_against_measurements": {"summary": "Against measurements on dense films and bulk glasses of oxides and oxynitrides, this method's mean error, and its root-mean-square error in a change, were: density 1% low and 5% (45 cases); Young's modulus 18% low and 21% (29 cases); index 1% high and 3% (34 cases); dielectric constant κ 3% low and 37% (76 cases); Tauc gap 13% low and 23% (31 cases, and 1 with no value). Over amorphous materials of all sorts, they were 1% high and 2% for 50 bond lengths, and 1% high and 13% for 53 coordination numbers. No formation energy or thermal conductivity was compared.", "properties": {"density": {"bar": "met", "least_change_taken_as_resolved": "12%"}, "Young's modulus": {"bar": "missed, with an error in a change of 21% (23% among films), against a bar of 11% and 64% for predicting no change", "least_change_taken_as_resolved": "26%"}, "refractive index": {"bar": "missed, with an error in a change of 4.1% among films, against a bar of 3.5% and 19% for predicting no change", "least_change_taken_as_resolved": "7%"}, "dielectric constant κ": {"bar": "missed, with an error in a change of 37% (45% among films), against a bar of 15% and 90% for predicting no change", "least_change_taken_as_resolved": "45%"}, "Tauc gap": {"bar": "missed, with an error in a change of 23%, against a bar of 9% and 39% for predicting no change", "least_change_taken_as_resolved": "26%"}, "mean bond length": {"bar": "missed, with an error in a change of 2.7% among films, against a bar of 2% and 22% for predicting no change", "least_change_taken_as_resolved": "4%"}, "mean coordination number": {"bar": "missed, with an error in a change of 13% (15% among films), against a bar of 10% and 69% for predicting no change", "least_change_taken_as_resolved": "17%"}}}, "atoms_in_the_cell": {"Al": 8, "O": 63, "Si": 18, "Sr": 15}, "density_g_per_cm3": 3.336, "youngs_modulus_gpa": 51.045, "mean_coordination": 5.146, "mean_bond_length_angstrom": 2.148, "formation_energy_ev_per_atom": -3.197, "bulk_modulus_gpa": 49.257, "shear_modulus_gpa": 19.229, "failures": [], "structure_from_the_learned_potential": {"cubic_cell_side_angstrom": 11.521, "positions_angstrom": {"Al": [[8.57, 8.415, 1.181], [3.847, 1.94, 3.854], [3.197, 9.753, 9.341], [2.874, 11.19, 5.728], [9.411, 7.107, 3.956], [5.047, 11.035, 1.793], [10.18, 9.792, 3.391], [3.246, 7.409, 0.255]], "O": [[5.322, 4.467, 10.297], [3.225, 4.81, 5.173], [11.256, 1.739, 2.121], [1.432, 10.395, 0.634], [8.682, 4.896, 10.555], [1.563, 3.857, 0.776], [8.63, 0.307, 8.92], [4.826, 7.251, 1.041], [5.063, 3.095, 4.354], [0.442, 4.903, 10.14], [3.001, 8.457, 10.439], [0.134, 9.403, 2.513], [4.117, 3.104, 0.706], [4.38, 0.73, 2.772], [10.703, 11.047, 7.465], [10.187, 2.164, 11.213], [6.676, 11.146, 1.054], [8.935, 10.103, 2.162], [9.856, 8.664, 4.665], [5.356, 7.226, 3.643], [4.797, 1.829, 9.883], [7.327, 6.645, 8.993], [11.036, 6.986, 7.033], [9.491, 2.388, 4.407], [4.453, 10.452, 6.116], [1.991, 10.155, 4.677], [2.716, 5.715, 7.647], [9.871, 7.132, 9.829], [11.373, 9.239, 9.373], [7.25, 0.102, 3.568], [2.188, 7.986, 1.584], [3.052, 1.32, 5.251], [5.814, 5.369, 5.483], [1.739, 11.486, 7.085], [9.56, 3.705, 1.872], [4.714, 3.593, 7.029], [10.426, 11.318, 4.202], [7.969, 7.111, 0.056], [2.661, 5.925, 11.09], [8.638, 1.242, 1.626], [5.49, 8.153, 6.86], [4.774, 9.48, 2.6], [9.579, 7.349, 2.232], [8.794, 0.659, 6.218], [11.386, 1.469, 5.848], [6.857, 5.106, 3.031], [4.865, 10.094, 8.755], [7.065, 8.402, 2.086], [2.501, 2.645, 2.875], [2.924, 8.977, 7.738], [0.34, 1.71, 8.484], [0.069, 8.011, 0.13], [9.705, 4.767, 7.063], [2.216, 1.268, 0.593], [2.388, 11.236, 9.881], [8.276, 9.799, 7.139], [2.825, 3.527, 10.011], [4.115, 10.911, 0.294], [1.844, 7.071, 5.505], [0.743, 4.749, 6.079], [9.387, 9.342, 11.29], [10.367, 5.799, 4.654], [7.763, 7.0, 4.716]], "Si": [[4.687, 4.141, 5.544], [4.516, 9.319, 7.311], [1.839, 4.567, 10.823], [6.489, 6.123, 4.191], [7.9, 11.396, 2.128], [0.924, 8.919, 1.202], [9.936, 1.058, 5.115], [2.618, 11.35, 11.469], [4.396, 3.211, 10.566], [10.49, 8.52, 10.464], [10.812, 5.576, 6.257], [0.315, 0.722, 7.238], [5.54, 8.101, 2.232], [2.166, 5.643, 6.146], [2.623, 2.706, 1.273], [9.974, 2.235, 1.285], [8.375, 6.424, 10.159], [9.007, 11.169, 7.506]], "Sr": [[0.442, 9.052, 6.286], [5.152, 5.808, 8.185], [6.841, 9.761, 5.097], [10.119, 3.477, 9.078], [3.02, 8.191, 3.928], [6.51, 5.252, 0.665], [3.077, 2.075, 7.979], [10.869, 0.105, 10.198], [6.386, 0.016, 10.068], [1.26, 7.055, 8.987], [1.236, 0.218, 3.003], [7.446, 2.746, 3.444], [8.549, 7.413, 7.149], [11.455, 3.575, 3.808], [10.443, 5.534, 0.651]]}}, "structure_relaxed_by_dft": {"cubic_cell_side_angstrom": 11.485, "positions_angstrom": {"Al": [[8.546, 8.413, 1.177], [3.828, 1.923, 3.866], [3.147, 9.728, 9.265], [2.86, 11.132, 5.707], [9.359, 7.082, 3.927], [5.007, 10.997, 1.784], [10.152, 9.766, 3.375], [3.264, 7.384, 0.228]], "O": [[5.347, 4.44, 10.309], [3.167, 4.742, 5.161], [11.222, 1.766, 2.077], [1.435, 10.362, 0.63], [8.673, 4.906, 10.522], [1.569, 3.87, 0.784], [8.635, 0.319, 8.901], [4.853, 7.208, 0.986], [5.046, 3.075, 4.362], [0.434, 4.86, 10.082], [2.999, 8.456, 10.4], [0.137, 9.364, 2.5], [4.117, 3.07, 0.732], [4.29, 0.688, 2.779], [10.688, 11.008, 7.432], [10.083, 2.186, 11.166], [6.644, 11.132, 1.08], [8.905, 10.106, 2.16], [9.815, 8.633, 4.641], [5.316, 7.181, 3.609], [4.812, 1.802, 9.866], [7.285, 6.638, 8.966], [10.966, 6.943, 7.032], [9.592, 2.43, 4.394], [4.418, 10.321, 6.015], [1.936, 10.132, 4.659], [2.673, 5.681, 7.623], [9.832, 7.145, 9.787], [11.358, 9.244, 9.336], [7.23, 0.129, 3.608], [2.205, 7.944, 1.568], [3.074, 1.309, 5.287], [5.755, 5.368, 5.486], [1.781, 11.403, 7.109], [9.514, 3.751, 1.858], [4.696, 3.58, 7.041], [10.409, 11.286, 4.183], [7.922, 7.124, 0.054], [2.646, 5.921, 11.011], [8.581, 1.3, 1.678], [5.516, 8.088, 6.859], [4.745, 9.431, 2.563], [9.559, 7.335, 2.21], [8.834, 0.745, 6.211], [11.461, 1.426, 5.816], [6.864, 5.068, 3.063], [4.811, 10.091, 8.672], [7.057, 8.392, 2.114], [2.483, 2.639, 2.888], [2.91, 8.881, 7.687], [0.362, 1.707, 8.467], [0.075, 7.987, 0.115], [9.576, 4.755, 7.018], [2.183, 1.275, 0.578], [2.359, 11.213, 9.831], [8.244, 9.816, 7.072], [2.843, 3.503, 9.993], [4.108, 10.896, 0.274], [1.781, 7.008, 5.45], [0.682, 4.701, 6.075], [9.36, 9.344, 11.261], [10.317, 5.786, 4.629], [7.716, 7.0, 4.699]], "Si": [[4.648, 4.121, 5.55], [4.499, 9.242, 7.26], [1.837, 4.548, 10.773], [6.446, 6.103, 4.194], [7.864, 11.399, 2.154], [0.939, 8.883, 1.194], [9.992, 1.081, 5.099], [2.608, 11.324, 11.418], [4.411, 3.182, 10.56], [10.463, 8.526, 10.423], [10.721, 5.542, 6.238], [0.361, 0.697, 7.233], [5.528, 8.056, 2.198], [2.11, 5.593, 6.125], [2.611, 2.696, 1.281], [9.914, 2.27, 1.28], [8.343, 6.433, 10.125], [8.998, 11.169, 7.469]], "Sr": [[0.385, 9.007, 6.25], [5.105, 5.785, 8.22], [6.799, 9.686, 5.023], [10.036, 3.452, 9.019], [3.003, 8.183, 3.939], [6.649, 5.104, 0.691], [3.095, 2.028, 7.981], [10.866, 0.141, 10.201], [6.391, 11.449, 10.019], [1.234, 7.026, 8.967], [1.223, 0.226, 2.98], [7.466, 2.753, 3.608], [8.462, 7.41, 7.116], [0.011, 3.635, 3.735], [10.452, 5.531, 0.627]]}}, "run_times": ["melt and quench on the learned potential PET-MAD-S 1.6 (with VASP's single points, to correct its pressure), 6 runs (97 to 104 atoms): 6,187 to 8,595 s each on 4 vCPUs (AMD EPYC).", "r²SCAN+rVV10 relaxation in VASP, 6 runs (97 to 104 atoms): 352 to 1,188 s each on 16 vCPUs (AMD EPYC, Intel Xeon).", "r²SCAN response to a field in VASP, 4 runs (99 atoms): 708 to 2,192 s each on 16 vCPUs (AMD EPYC, Intel Xeon).", "r²SCAN+rVV10 force constants in VASP, 4 runs (99 atoms): 508 to 628 s each on 16 vCPUs (AMD EPYC, Intel Xeon).", "r²SCAN+rVV10 elastic constants in VASP, 6 runs (97 to 104 atoms): 862 to 1,381 s each on 16 vCPUs (AMD EPYC, Intel Xeon).", "HSE06 levels in VASP, 4 runs (99 atoms): 151 to 233 s each on 16 vCPUs (AMD EPYC, Intel Xeon).", "r²SCAN optical spectrum in VASP, 4 runs (99 atoms): 697 to 1,494 s each on 16 vCPUs (AMD EPYC)."]}